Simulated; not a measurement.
{"formula": "Ni2Pd3Au", "space_group": "P4/mmm", "property": "orbital make-up of the electronic states", "method": {"name": "r²SCAN, with Löwdin's projections of the states", "program": "our DFT code", "known_error": "In our tests on 61 crystals, our DFT code and VASP agreed within 0.05 eV on a centre and 1 point on a share nine times in ten, but another choice of orbitals often changes a share by 10 to 60% of itself, and typically moves a centre by 0.1 eV, or by 0.3 for an early metal's d and 0.7 for a metal's p."}, "notes": ["Our DFT code projects the states on free atoms' orbitals, made orthogonal by Löwdin's method, and our own script averages over energy, so counts and shares are approximate.", "A shell's centre is the mean energy of the middle 80% of its filled states, over all its element's atoms, and its marks are the means around their 10% and 90% points. Its count includes its share of the bonds, so a formally empty shell has one too.", "Energies are from the Fermi level, and states are counted down to −12 eV. A shell may have gaps between its marks, so its centre is a mean and needn't be a level. Weight in a distant band can pull a mark far out, and the centre too.", "Densities of states are of both spins, and are converged to about 5%, except beside narrow peaks and in dips. Those at the Fermi level are averaged over about 0.1 eV, so beside a steep edge they take in its tail.", "The rest of the states lies in shells that aren't named, such as most elements' outer s, or in no orbital, as between the atoms. Most metals' empty p shells aren't projected on, so their neighbours' counts and shares take in part of that weight.", "These states are calculated without spin–orbit coupling, which would split Au 5d.", "The remaining notes are on the crystal's structure and ground state.", "r²SCAN can give a metal moments that are too large, or that the real one lacks, and can choose the wrong order."], "caution": "The crystal's structure or ground state is in some doubt; see the notes after the results.", "values": {"filled_shells": {"Ni 3d": {"electrons_per_atom": 8.7, "centre_eV": -2.0, "lower_mark_eV": -4.1, "upper_mark_eV": -0.5}, "Pd 4d": {"electrons_per_atom": 9.4, "centre_eV": -2.93, "lower_mark_eV": -5.1, "upper_mark_eV": -0.9}, "Au 5d": {"electrons_per_atom": 9.7, "centre_eV": -4.29, "lower_mark_eV": -6.1, "upper_mark_eV": -1.9}}, "states_at_the_fermi_level_per_eV_per_atom": 0.99, "mean_states_per_eV_per_atom_in_ranges_from_the_fermi_level": {"−1.5 to 0 eV": 1.66, "−0.3 to 0 eV": 0.97, "0 to 0.3 eV": 0.93, "0 to 1.5 eV": 0.5}, "shares_at_the_fermi_level_percent": {"Ni 3d": 54, "Pd 4d": 32, "Au 5d": 3, "the rest": 11}, "states_at_the_fermi_level_per_eV_per_atom_of_its_element": {"Ni 3d": 1.6, "Pd 4d": 0.63, "Au 5d": 0.16}}, "structure": {"cell": {"a": 2.773, "c": 10.941}, "sites": [["Ni", "2g", 0, 0, 0.1562], ["Pd", "1c", 0.5, 0.5, 0], ["Pd", "2h", 0.5, 0.5, 0.3079], ["Au", "1b", 0, 0, 0.5]], "relaxed_in": "r²SCAN", "starting_structure": "a calculated one from the Alexandria database"}, "ground_state": {"method": "r²SCAN", "program": "our DFT code", "energy_above_hull_meV_per_atom": 39, "magnetic_order": "ferromagnetic", "kind_of_order_is_decided_in_this_method": false}, "notes_on_the_results": {"notes": ["Within 1.5 eV of the Fermi level the density of states, per eV and atom and averaged over about 0.1 eV, is highest (2.52) at −1.25 eV. Within 1.5 eV of the Fermi level it is lowest (0.23) at +1.45 eV.", "The remaining notes are on the crystal's structure and ground state.", "The magnetic order is undecided, since the lowest states are too close to rank with confidence."]}, "run_times": {"this_property": ["Our DFT code, r²SCAN single point with density of states (6 atoms, 676 k-points, 3,456-point k-mesh for the density of states, spin-polarised): 29 s on 16 vCPUs (AMD EPYC)."]}}